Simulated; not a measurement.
{"film": "hydrogenated amorphous silicon carbonitride (SiCN:H) with 21% H", "guest": "K", "charge": "+1", "method": "Plane-wave PAW DFT in our DFT code, at Γ, in fixed periodic cells with one added atom of the guest. Many starts were proposed by a learned potential, and r²SCAN found every structure here, with a cutoff of 330 eV, coarse grids and a held total spin. Energies are single points at those structures, with a free spin and the program's search for lower electronic states, in r²SCAN, r²SCAN+rVV10 and PBEsol at 570 eV, and in HSE06 and DD-PBE0 at 510 eV. (The cutoffs are smooth, and the program's warnings quote their upper ends, 10% higher.) Another method may prefer another site, spin or path than r²SCAN's. DD-PBE0 is PBE0 with 1/ε∞ of exact exchange, here 0.23. A full shell with a wide gap was tested for a magnetic state only in r²SCAN. There is no spin–orbit coupling, and no thermal or zero-point term. A cell's highest filled and lowest empty Kohn–Sham levels are given where they lie at the guest, shifted for its images, which can put them outside the gap.", "cells": "The film is modelled by 5 periodic cells, with no surface, which were chosen from 12 for a low energy and a wide gap. Each was built from chosen groups, with no dangling bond, by Wooten, Winer and Weaire's bond switching on our own rough springs, at a chosen 2.35 g/cm³, so its chemistry is assumed, and a deposited film has more defects. The learned potential PET-MAD-S 1.6 then relaxed each, with or without a brief anneal, and kept whichever of 60 or more local disturbances lowered it, and r²SCAN+rVV10 relaxed it to zero stress. This record uses 2 of them. Once relaxed, the first has one twofold N.", "check_against_measurements": "This film and charge haven't been checked. In the method's main check, which it missed, singly charged ions' barriers in SiO₂ and As₂Se₃ were about a quarter too low. Six looser comparisons were from 56% too low to 31% too high, and four disputed or doubtful measurements were missed by factors of 2 to 9.", "known_errors": "Cells' barriers scatter by a median 21% of their mean. A missed chain leaves a barrier too high, and a missed site too low. Searched twice as hard from another seed, 11 barriers under 2.8 eV moved by a mean of 7% (37% at worst). Higher ones are usually too high: 11 moved by a mean of 12% (39% at worst), mostly downwards. The RPA, at r²SCAN's structures, differed from 113 full shells' barriers by a mean of 4%, and VASP's r²SCAN from 14 barriers by 1%. In cells four times as large, 9 barriers at charge +1 moved by a mean of 1.4%, and 3 other saddles weren't found again. Real films have rarer and deeper traps, and other defects, than a few small cells do.", "film_alone": {"atoms_in_a_cell": {"Si": 46, "N": 32, "C": 26, "H": 28}, "density_g_per_cm3": 2.51, "r²SCAN_permittivity_at_Γ_as_a_median_of_three_cells": {"static": 7.48, "optical": 4.29}, "gap_at_Γ_eV": {"r²SCAN": 3.16, "r²SCAN+rVV10": 3.14, "PBEsol": 2.68, "HSE06": 3.91, "DD-PBE0": 4.5}, "flaws_summed_over_these_cells": {"N with 2 bonds": 1, "C with 5 bonds": 1, "Si with 5 bonds": 1, "N with 4 bonds": 1}}, "definitions": "A cell's barrier is the highest top on the lowest chain of hops found that takes the guest from its lowest site to a site at least 10 Å away, and counts from the lowest site. The search, in r²SCAN, pulled the guest from the low sites in many directions, ran elastic bands between some of them, converged the saddles that mattered, and relaxed to both sides of each. The other methods were run only at the first site and r²SCAN's one or two highest tops, so they can miss their own highest. It's that atom's own barrier, with no field and no other defect. The charge is the whole cell's, and the barrier has no correction for its images. The film's strain energy is that of its atoms as they stand, with the guest taken away, over the untouched film. Its lasting change compares the last site with the first, each emptied and relaxed. Two of the film's atoms count as bonded up to 0.33 Å over their covalent radii's sum, unless both are Si, Ge, B or P and they share two or more N, O or C neighbours. A bond is listed as broken or made only if their distance also changes by over 0.5 Å, and a metal's contacts with metals, Si or Ge aren't listed.", "this_charge's_mean_energy_over_the_stablest_at_mid-gap_eV": {"HSE06": 0.28}, "mean_barrier_eV": {"r²SCAN": 2.73, "r²SCAN+rVV10": 2.74, "PBEsol": 2.46, "HSE06": 2.67, "DD-PBE0": 2.67}, "methods_spread_percent_of_r²SCAN's": 10, "methods_agree_on_the_cells'_order": true, "rates": {"about": "log₁₀ of the rate a second of such a move, from each method's mean barrier, with an assumed prefactor of 10¹³ a second, no field, and the film and the charge unchanged. An error of 0.2 eV is 1.5 powers of ten at 400 °C.", "100 °C": {"r²SCAN": -23.9, "r²SCAN+rVV10": -24.0, "PBEsol": -20.2, "HSE06": -23.1, "DD-PBE0": -23.1, "r²SCAN's_slowest_and_fastest_cells": [-41.9, -5.8]}, "400 °C": {"r²SCAN": -7.4, "r²SCAN+rVV10": -7.5, "PBEsol": -5.4, "HSE06": -7.0, "DD-PBE0": -7.0, "r²SCAN's_slowest_and_fastest_cells": [-17.4, 2.6]}}, "by_cell": {"cell 1": {"search": "348 pulls and 23 bands met 39 sites and 14 converged saddles, in 9,123 force calls, of which the last 3,769 gained little or nothing.", "barrier_eV": {"r²SCAN": 1.39, "r²SCAN+rVV10": 1.43, "PBEsol": 1.37, "HSE06": 1.36, "DD-PBE0": 1.36, "RPA on r²SCAN's orbitals, at Γ only, with a screening cutoff of 400 eV": 1.37}, "r²SCAN": {"lowest_site": {"film's_bonds_changed": {"broken": {"Si–N": 2, "Si–C": 2}, "made": {"Si–N": 2, "Si–C": 1}}, "neighbours_Å": "N 2.73, N 2.74, N 2.83, N 2.84, H 2.87, C 3.04, N 3.05", "guest's_Bader_charge_e": 0.83, "cell's_moment_μB": 0, "film's_strain_energy_eV": -1.1, "atoms_within_3.6_Å_of_the_guest_xyz": "N -1.35 -2.37 -0.21; N -1.47 2.26 -0.53; N 2.42 -0.49 1.38; N 1.40 2.30 -0.90; H -1.17 -0.31 2.60; H -2.26 -1.93 -0.27; Si -0.80 -2.56 1.42; C 2.21 -1.58 -1.36; N 0.13 2.48 1.77; H -1.23 -0.87 -2.67; Si -0.16 2.63 -1.69; Si 3.24 -0.47 -0.19; H -0.24 1.68 -2.82; C -1.66 -1.29 2.56; Si 1.50 2.86 0.78; C -0.56 -1.72 -2.83; C 1.09 -2.96 1.42; H -3.44 0.46 0.11; Si -1.29 3.16 1.03"}, "highest_top": {"distance_from_the_lowest_site_Å": 8.8, "film's_bonds_changed_since_then": "none", "neighbours_Å": "H 2.13, H 2.17, H 2.35, H 2.44, H 2.67, H 2.71, H 2.85", "guest's_Bader_charge_e": 0.83, "cell's_moment_μB": 0, "film's_strain_energy_eV": -0.4, "atoms_within_3.6_Å_of_the_guest_xyz": "H -0.21 -0.62 -2.02; H -1.50 0.36 1.53; H 1.12 0.58 -1.98; H 1.78 -0.10 1.66; N 2.00 0.84 1.32; C 0.53 -0.07 -2.62; H -2.12 0.71 -1.46; H -0.98 -2.52 0.21; H -2.42 -1.48 0.31; H 1.59 -2.07 -1.45; Si -1.10 0.17 2.93; C -2.07 -2.50 0.07; H -0.89 3.20 0.62; N 0.36 2.90 -1.81; H 1.06 -3.35 -0.06; C -2.34 1.01 -2.49"}, "hops": [{"top_eV": 1.09, "neighbours_at_the_top_Å": "H 2.23, H 2.27, H 2.44, N 2.58, H 2.84, H 2.93", "next_site_eV": 0.28, "neighbours_there_Å": "H 2.64, H 2.66, N 2.68, H 2.81, N 2.85, N 2.85", "guest_moves_Å": 5.2, "film's_largest_move_Å": 1.1}, {"top_eV": 0.8, "neighbours_at_the_top_Å": "H 2.22, H 2.26, H 2.53, N 2.74, Si 2.83, N 2.86, N 2.96", "next_site_eV": 0.27, "neighbours_there_Å": "H 2.31, H 2.40, H 2.41, H 2.53, H 2.56, N 2.62, N 2.72, C 3.21", "guest_moves_Å": 3.6, "film's_largest_move_Å": 1.4, "lesser_sites_passed": 1}, {"top_eV": 1.39, "neighbours_at_the_top_Å": "H 2.13, H 2.17, H 2.35, H 2.44, H 2.67, H 2.71, H 2.85", "next_site_eV": 0.33, "neighbours_there_Å": "H 2.31, H 2.42, H 2.43, H 2.52, N 2.56, H 2.77, N 2.85", "guest_moves_Å": 3.2, "film's_largest_move_Å": 1.7, "lesser_sites_passed": 1}, {"top_eV": 0.55, "neighbours_at_the_top_Å": "H 2.19, H 2.38, H 2.42, H 2.56, N 2.96, N 3.10, N 3.31", "next_site_eV": 0.47, "neighbours_there_Å": "H 2.21, H 2.41, N 2.68, H 2.69, N 2.73, H 2.85", "guest_moves_Å": 2.1, "film's_largest_move_Å": 0.8}], "film's_bonds_changed_at_the_end": "none", "lasting_change_in_the_film_eV": 0.0}}, "cell 2": {"search": "13 paths that a learned potential proposed, 518 pulls and 15 bands met 90 sites and 43 converged saddles, in 19,224 force calls, of which the last 9,367 gained little or nothing.", "barrier_eV": {"r²SCAN": 4.06, "r²SCAN+rVV10": 4.04, "PBEsol": 3.55, "HSE06": 3.98, "DD-PBE0": 3.98}, "r²SCAN": {"lowest_site": {"film's_bonds_changed": "none", "neighbours_Å": "H 2.42, H 2.53, N 2.85, N 2.87, N 3.09", "guest's_Bader_charge_e": 0.87, "cell's_moment_μB": 0, "film's_strain_energy_eV": 0.32, "atoms_within_3.6_Å_of_the_guest_xyz": "H 0.36 2.25 0.83; H 1.26 -2.11 -0.59; N -2.40 -1.32 0.78; N -1.31 0.24 -2.54; H -0.81 0.86 2.71; N -2.52 1.74 0.40; H -0.67 -0.29 -3.13; Si -3.29 0.16 0.41; N -0.35 -2.05 2.75; H 1.31 -0.01 -3.19; H 3.48 -0.18 -0.30"}, "highest_top": {"distance_from_the_lowest_site_Å": 11.3, "film's_bonds_changed_since_then": "none", "neighbours_Å": "H 2.00, H 2.45, N 2.45, N 2.56, H 2.63, Si 2.75, N 3.00", "guest's_Bader_charge_e": 0.77, "cell's_moment_μB": 0, "film's_strain_energy_eV": 2.27, "atoms_within_3.6_Å_of_the_guest_xyz": "H 1.18 -0.20 1.60; H -1.84 1.15 1.12; N 0.31 0.24 -2.42; C -2.04 0.13 1.46; N 1.82 1.67 -0.70; H -0.83 -2.38 -0.78; C 2.26 -0.11 1.53; Si -2.62 -0.79 -0.15; Si -0.70 -1.15 -2.65; Si 1.98 0.64 -2.14; N -2.21 -0.73 -1.90; C -0.15 -2.53 -1.62; Si 2.35 1.71 0.98; Si 2.89 -1.40 0.24; H -1.40 2.76 -1.07; Si -0.59 1.64 -2.95; H -1.47 2.95 1.18; C 2.97 -0.88 -1.71; H -3.07 0.25 1.81; Si -1.49 0.02 3.26; C -1.96 2.33 -1.91"}, "hops": [{"top_eV": 1.2, "neighbours_at_the_top_Å": "H 2.45, H 2.46, H 2.53, H 2.70, N 2.91, N 3.00", "next_site_eV": 0.56, "neighbours_there_Å": "H 2.44, H 2.45, H 2.55, H 2.70, N 2.98, N 2.99", "guest_moves_Å": 0.6, "film's_largest_move_Å": 2.1, "lesser_sites_passed": 2}, {"top_eV": 1.03, "top_is": "the highest point of a pull or a band, as no saddle converged", "neighbours_at_the_top_Å": "H 2.31, H 2.33, N 2.64, N 2.82, H 2.84", "next_site_eV": 0.53, "neighbours_there_Å": "H 2.35, H 2.36, H 2.54, H 2.65, N 2.69, N 2.92", "guest_moves_Å": 2.8, "film's_largest_move_Å": 0.8, "lesser_sites_passed": 1}, {"top_eV": 2.23, "neighbours_at_the_top_Å": "H 2.23, H 2.25, H 2.35, N 2.57, N 2.58, Si 2.73, N 2.90", "next_site_eV": 0.64, "neighbours_there_Å": "H 2.36, H 2.38, H 2.48, H 2.67, N 2.80, H 2.81, H 2.86, C 3.17, Si 3.17", "guest_moves_Å": 6.7, "film's_largest_move_Å": 2.0, "lesser_sites_passed": 4}, {"top_eV": 1.43, "neighbours_at_the_top_Å": "H 2.33, H 2.39, H 2.51, H 2.61, H 2.67, N 2.83, N 3.08, Si 3.16, C 3.28, C 3.29", "next_site_eV": 0.92, "neighbours_there_Å": "H 2.38, H 2.40, H 2.48, H 2.53, H 2.54, N 2.69, H 2.90, N 2.98, Si 3.03, C 3.13", "guest_moves_Å": 0.4, "film's_largest_move_Å": 1.3}, {"top_eV": 3.22, "neighbours_at_the_top_Å": "H 1.84, N 2.52, Si 2.58, N 2.60, H 2.63, H 2.83, C 3.16", "next_site_eV": 1.66, "neighbours_there_Å": "H 2.36, H 2.44, H 2.55, N 2.62, H 2.64, N 2.67, C 2.88, Si 3.07, N 3.13", "guest_moves_Å": 4.0, "film's_largest_move_Å": 1.4}, {"top_eV": 4.06, "neighbours_at_the_top_Å": "H 2.00, H 2.45, N 2.45, N 2.56, H 2.63, Si 2.75, N 3.00", "next_site_eV": 3.25, "neighbours_there_Å": "H 2.28, H 2.31, H 2.39, H 2.40, N 2.52, N 2.66, N 2.76, C 3.02", "guest_moves_Å": 3.9, "film's_largest_move_Å": 2.2, "lesser_sites_passed": 1}], "film's_bonds_changed_at_the_end": "none", "lasting_change_in_the_film_eV": -0.18}}}, "doubts": ["Some of these results are doubtful; see the notes after them."], "notes_on_the_results": {"doubts": ["At the lowest site in cell 1, the guest binds to or undoes a flaw of the cell's own (C with 5 bonds, N with 2 bonds), which may hold some of the charge, and may be rarer in a real film."]}, "run_times": ["further relaxations at one charge, in r²SCAN at the searches' cutoff, in our DFT code, 2 runs (133 atoms): 632 to 784 s each on 8 vCPUs (AMD EPYC).", "a stretch of the search for hops, in r²SCAN at the searches' cutoff, in our DFT code, 5 runs (133 atoms): 2,111 to 7,603 s each on 16 vCPUs (AMD EPYC, Intel Xeon).", "bands that could complete a lower chain, in r²SCAN at the searches' cutoff, in our DFT code, 2 runs (133 atoms): 24 to 30 s each on one H100.", "single points in r²SCAN, with the search for lower states, in our DFT code, 8 runs (132 to 133 atoms): 68 to 992 s each on 8 vCPUs (AMD EPYC, Intel Xeon).", "single points in r²SCAN, then r²SCAN+rVV10, then PBEsol, with the search for lower states, in our DFT code, 4 runs (133 atoms): 72 to 329 s each on 8 vCPUs (AMD EPYC, Intel Xeon).", "single points in HSE06, then DD-PBE0, with the search for lower states, in our DFT code, 4 runs (133 atoms): 106 to 270 s each on 16 vCPUs (AMD EPYC, Intel Xeon).", "relaxations of the film with the guest taken out, in r²SCAN at the searches' cutoff, in our DFT code, 2 runs (132 atoms): 168 to 255 s each on 4 vCPUs (Intel Xeon).", "single point with r²SCAN, then the RPA, in our DFT code, 2 runs (133 atoms): 37 s each on one H100.", "searches for saddles and their ends with a learned potential, and not DFT, 2 runs (133 atoms): 109 to 155 s each on one shared H100.", "saddles from proposed paths, in r²SCAN at the searches' cutoff, in our DFT code (133 atoms): 6,011 s on 8 vCPUs (AMD EPYC 9755).", "a stretch of the search for hops, in r²SCAN at the searches' cutoff, in our DFT code (133 atoms): 1,000 s on one H100."]}